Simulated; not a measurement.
{"property": "hyperfine couplings of a paramagnetic defect, as ESR and ENDOR would see them", "host": "bulk hexagonal BN", "formula": "BN", "defect": "O on a site of N next to Si on a site of B", "symbol": "O_N–Si_B", "charge": -1, "spin_S": "1/2", "method": "Every coupling is calculated by DFT, and not measured, in the plane-wave PAW program VASP 6.6.1 (a patched build), with the tensors as in Szász, Hornos, Marsman and Gali (Phys. Rev. B 88, 075202). Each is under its method's name: the screened hybrid HSE06; DD-PBE0, an unscreened hybrid with a share of 1/ε∞ = 0.262 of exact exchange (with ε∞ from r²SCAN in our DFT code); the meta-GGA r²SCAN; or the GGA PBEsol. With less exact exchange a trapped carrier tends to spread further. The cell has 168 sites, on the measured lattice (Wyckoff, Crystal Structures, volume 1, 1963), with the Γ point alone, a cutoff of 400 eV and the PAW files B, N, O and Si_GW. The starting structure and the spin came from an earlier search over sites, shapes and spins, in r²SCAN and HSE06 in our DFT code. HSE06 relaxed it at that spin, aiming at forces under 0.05 eV/Å. Each method was then made self-consistent at that one structure and spin, from HSE06's orbitals. The contact term includes VASP's perturbative term for the core's polarisation at B, N and O, which VASP finds with a GGA's potential in every method. It leaves out the frozen core's polarisation at Si. The calculation is scalar-relativistic, with no spin–orbit coupling, and so has no g shift and no orbital term. It has no vibrations either. Nuclear spins, moments and abundances are from EasySpin's table, after Stone (IAEA INDC(NDS)-0658 and 0650).", "lab_check": "For nuclei other than transition-metal guests' own, the method passed its check against 73 measured couplings of 45 centres: HSE06's median error in a coupling's size was 7%, with 65 within 30%. DD-PBE0's was 7%, r²SCAN's 10% and PBEsol's 19%. HSE06's median error in 16 measured quadrupole couplings' sizes was 8%, and 58 of 71 centres had the point group of their source's model. Signs weren't checked, and many of the measured values were read from abstracts or from others' tables. Another 8 measured centres have no finished calculation.", "known_error": "In tests in HSE06 on a few centres, the largest coupling of the atom with the most spin changed by up to 7% in a cell twice as large (5 centres, in SiC, AlN, Si₃N₄ and HfO₂), by up to 3% with a higher cutoff and finer grids (9 centres), and by under 1% when relaxed further (10). In the first two of those tests, weaker couplings changed by up to 11% and 6%. All of those were at the Γ point. For five more centres in smaller cells of InGaZnO₄, In₂O₃ and ZnO, three of them at a mean-value point, the higher cutoff and finer grids changed none by over 4%. In narrower gaps the spin reaches further, and the errors are larger: for Se⁺ in Si, in PBEsol, 512 sites on a mesh changed the nearest Si's coupling by about 20%, and a weaker one by over a factor of two. Each PAW file was tested on a few small radicals or free ions, against all-electron X2C in PySCF in the same functional, with the coupling's operator by our own code. Each isotope below has VASP's error in a for the worst test with s-like spin, and for the worst with pure p or d spin, whose a comes from polarisation alone, where there was such a test. Those errors are percentages of the all-electron HSE06 value, and a positive one lies on the side away from zero. With p or d spin, much of r²SCAN's and PBEsol's difference from HSE06 in a is this error in the core's treatment, so b and the atoms' spins compare the functionals more fairly. The field gradients weren't tested in that way. Quadrupole couplings of B, Zn, Ga, Ge and In may be somewhat off. Searching 61 defects again, with three times the random moves, found a lower state at 7 of their 183 stable charges (4%).", "definitions": "Couplings are for H = S·A·I, with the state's whole spin S, and include the sign of the isotope's magnetic moment. The isotropic part a is the contact term. The axial part b is half of the dipolar principal value of largest size, so an axial tensor has a + 2b along its axis and a − b across it. At g = 2, 28.0 MHz splits a line by 1 mT. Vzz is the electric field gradient's principal value of largest size, and η is |Vxx − Vyy|/|Vzz|. In the methods other than HSE06, b and Vzz are from the principal values whose axes lie nearest to HSE06's. An atom's spin is the net spin, in electrons, of all the space that is nearer to it than to any other atom, so a vacancy's is shared among its neighbours. The parts by angular momentum are those within its PAW sphere, which misses much of a diffuse orbital and can take in some of a neighbour's. Places are in Å from the defect's middle. They and the axes are in the Cartesian frame of the primitive cell below. A small v is a vacancy.", "notes": ["In the search this charge was never the lowest, at any Fermi level in the gap, so it would be seen only out of equilibrium, as after light or irradiation."], "structure_in_HSE06": {"in_words": "One O lies 0.54 Å from a 3-fold site of N, with 2 B at 1.39 to 1.40 Å. One Si lies between the sites, with 2 N at 1.76 to 1.78 Å and 1 B at 2.16 Å. A 3-fold site of B is empty, 1.68 Å from the O and 1.17 Å from the Si. Those two atoms are 2.37 Å apart.", "atoms_as_element_x_y_z_spin": ["O 0.99 -0.54 0.68 0.08", "Si -0.67 0.13 -0.88 0.49", "B 2.11 0.23 0.37 0.01", "B 0.87 -1.92 0.47 0.01", "N -0.45 1.77 -0.21 0.02", "N -1.76 -0.50 0.36 0.01"]}, "spin_on_all_atoms_by_element": {"HSE06": {"B": 0.3, "N": 0.14, "O": 0.08, "Si": 0.49}, "DD-PBE0": {"B": 0.3, "N": 0.14, "O": 0.08, "Si": 0.49}, "r²SCAN": {"B": 0.3, "N": 0.14, "O": 0.08, "Si": 0.48}, "PBEsol": {"B": 0.33, "N": 0.15, "O": 0.07, "Si": 0.44}}, "isotopes": {"²⁹Si": {"I": "1/2", "γ/2π_MHz/T": -8.465, "natural_abundance_percent": 4.6832, "tests_on_radicals": {"with s-like spin": {"all_electron_a_in_HSE06_MHz": -416, "VASP's_error_percent": {"HSE06": 1, "r²SCAN": -5, "PBEsol": 2}}, "with pure p spin": {"all_electron_a_in_HSE06_MHz": -145, "VASP's_error_percent": {"HSE06": 3, "r²SCAN": -15, "PBEsol": 8}}, "VASP's_error_in_b_in_HSE06_percent": -1}}, "¹⁷O": {"I": "5/2", "γ/2π_MHz/T": -5.774, "Q_barn": -0.0256, "natural_abundance_percent": 0.038, "tests_on_radicals": {"with s-like spin": {"all_electron_a_in_HSE06_MHz": -275, "VASP's_error_percent": {"HSE06": 3, "r²SCAN": 15, "PBEsol": 6}}, "with pure p spin": {"all_electron_a_in_HSE06_MHz": -58.8, "VASP's_error_percent": {"HSE06": 5, "r²SCAN": 69, "PBEsol": 19}}, "VASP's_error_in_b_in_HSE06_percent": 2}}, "¹¹B": {"I": "3/2", "γ/2π_MHz/T": 13.663, "Q_barn": 0.04059, "natural_abundance_percent": 80.1, "tests_on_radicals": {"with s-like spin": {"all_electron_a_in_HSE06_MHz": 375, "VASP's_error_percent": {"HSE06": 1, "r²SCAN": 2, "PBEsol": 4}}, "with pure p spin": {"all_electron_a_in_HSE06_MHz": -22.0, "VASP's_error_percent": {"HSE06": 99, "r²SCAN": -81, "PBEsol": 5}}, "VASP's_error_in_b_in_HSE06_percent": 2}}, "¹⁴N": {"I": "1", "γ/2π_MHz/T": 3.078, "Q_barn": 0.02044, "natural_abundance_percent": 99.632, "tests_on_radicals": {"with s-like spin": {"all_electron_a_in_HSE06_MHz": 127, "VASP's_error_percent": {"HSE06": 2, "r²SCAN": 13, "PBEsol": 5}}, "with pure p spin": {"all_electron_a_in_HSE06_MHz": 26.2, "VASP's_error_percent": {"HSE06": 6, "r²SCAN": 67, "PBEsol": 22}}, "VASP's_error_in_b_in_HSE06_percent": 3}}}, "about_the_shells": "No symmetry was imposed on the runs. The approximate point group has those of the crystal's operations that keep the nearby atoms within 0.07 Å (0.2 Å in a flexible network, if its bonds match), and the main spins and their couplings within 15%, in HSE06 or on a mesh if one was run. Spins and tensors are averaged over it, since the supercell and its k-point often have less symmetry than the defect. Where they split like nuclei by more than that, the group found is too low. A shell is the nuclei of one element that lie about as far from the defect's middle and whose principal values match within about 5% of the largest, by symmetry or by chance. Its values are their mean, and its place, neighbours and axis are those of one of them. Only the defect's own atoms, those with the most spin and the most strongly coupled are given, and none that lies nearly as close to the defect's image in the next cell. The values are for one frozen structure, whose spin can be gathered on fewer atoms than ESR finds. A real centre that hops or tunnels between like distortions shows their average, and one on another of the host's sites may differ.", "approximate_point_group": "C1", "shells": [{"nucleus": "²⁹Si", "count": 1, "role": "the defect's own and the one with the most spin in HSE06", "place_Å": "-0.67 0.13 -0.88", "neighbours": "2 N at 1.76 to 1.78 Å", "spin_on_each_atom": {"HSE06": 0.487, "DD-PBE0": 0.488, "r²SCAN": 0.485, "PBEsol": 0.444}, "spin_in_its_sphere_in_HSE06": {"s": 0.027, "p": 0.192, "d": 0.01}, "isotropic_a_MHz": {"HSE06": -216, "DD-PBE0": -217, "r²SCAN": -262, "PBEsol": -192}, "axial_b_MHz": {"HSE06": -68.2, "DD-PBE0": -68.5, "r²SCAN": -68.4, "PBEsol": -62.1}, "principal_values_in_HSE06_MHz": [-352, -152, -143], "axis_of_b_in_HSE06": "0.90 -0.41 0.15"}, {"nucleus": "¹⁷O", "count": 1, "role": "the defect's own", "place_Å": "0.99 -0.54 0.68", "from_the_nearest_atom_with_the_most_spin_Å": 2.37, "neighbours": "2 B at 1.39 to 1.40 Å", "spin_on_each_atom": {"HSE06": 0.079, "DD-PBE0": 0.08, "r²SCAN": 0.08, "PBEsol": 0.071}, "spin_in_its_sphere_in_HSE06": {"s": 0.008, "p": 0.041}, "isotropic_a_MHz": {"HSE06": -80.2, "DD-PBE0": -80.6, "r²SCAN": -84.6, "PBEsol": -73.4}, "core's_part_of_a_in_HSE06_MHz": 6.17, "axial_b_MHz": {"HSE06": -9.43, "DD-PBE0": -9.51, "r²SCAN": -9.69, "PBEsol": -8.04}, "principal_values_in_HSE06_MHz": [-99.0, -70.8, -70.7], "axis_of_b_in_HSE06": "0.43 -0.17 0.89", "quadrupole_coupling_eQVzz/h_MHz": {"HSE06": -5.53, "DD-PBE0": -5.55, "r²SCAN": -5.37, "PBEsol": -5.07}, "η_in_HSE06": 0.66}, {"nucleus": "¹¹B", "count": 1, "place_Å": "-1.49 -0.23 -2.84", "from_the_nearest_atom_with_the_most_spin_Å": 2.16, "neighbours": "3 N at 1.52 to 1.53 Å", "spin_on_each_atom": {"HSE06": 0.128, "DD-PBE0": 0.129, "r²SCAN": 0.126, "PBEsol": 0.117}, "spin_in_its_sphere_in_HSE06": {"s": 0.014, "p": 0.058}, "isotropic_a_MHz": {"HSE06": 63.1, "DD-PBE0": 63.6, "r²SCAN": 72.5, "PBEsol": 53.6}, "core's_part_of_a_in_HSE06_MHz": -9.09, "axial_b_MHz": {"HSE06": 8.83, "DD-PBE0": 8.88, "r²SCAN": 8.93, "PBEsol": 7.88}, "principal_values_in_HSE06_MHz": [80.8, 54.5, 54.2], "axis_of_b_in_HSE06": "0.15 0.24 0.96", "quadrupole_coupling_eQVzz/h_MHz": {"HSE06": 0.53, "DD-PBE0": 0.53, "r²SCAN": 0.5, "PBEsol": 0.55}, "η_in_HSE06": 0.16}, {"nucleus": "¹¹B", "count": 1, "place_Å": "-1.69 2.45 0.04", "from_the_nearest_atom_with_the_most_spin_Å": 2.69, "neighbours": "3 N at 1.43 to 1.46 Å", "spin_on_each_atom": {"HSE06": 0.008, "DD-PBE0": 0.008, "r²SCAN": 0.008, "PBEsol": 0.008}, "spin_in_its_sphere_in_HSE06": {"s": 0.002, "p": 0.004}, "isotropic_a_MHz": {"HSE06": 12.1, "DD-PBE0": 12.1, "r²SCAN": 12.7, "PBEsol": 11.7}, "core's_part_of_a_in_HSE06_MHz": -0.41, "axial_b_MHz": {"HSE06": 0.95, "DD-PBE0": 0.95, "r²SCAN": 0.97, "PBEsol": 0.92}, "principal_values_in_HSE06_MHz": [14.0, 11.5, 10.7], "axis_of_b_in_HSE06": "0.77 -0.58 -0.26", "quadrupole_coupling_eQVzz/h_MHz": {"HSE06": 3.71, "DD-PBE0": 3.73, "r²SCAN": 3.73, "PBEsol": 3.43}, "η_in_HSE06": 0.1}, {"nucleus": "¹⁴N", "count": 1, "place_Å": "-2.82 0.43 -3.13", "from_the_nearest_atom_with_the_most_spin_Å": 3.12, "neighbours": "3 B at 1.42 to 1.52 Å", "spin_on_each_atom": {"HSE06": 0.028, "DD-PBE0": 0.028, "r²SCAN": 0.029, "PBEsol": 0.028}, "spin_in_its_sphere_in_HSE06": {"s": 0.003, "p": 0.012}, "isotropic_a_MHz": {"HSE06": 9.66, "DD-PBE0": 9.7, "r²SCAN": 11.3, "PBEsol": 8.64}, "core's_part_of_a_in_HSE06_MHz": -0.83, "axial_b_MHz": {"HSE06": 1.28, "DD-PBE0": 1.29, "r²SCAN": 1.36, "PBEsol": 1.21}, "principal_values_in_HSE06_MHz": [12.2, 8.4, 8.35], "axis_of_b_in_HSE06": "0.55 -0.11 0.83", "quadrupole_coupling_eQVzz/h_MHz": {"HSE06": -0.63, "DD-PBE0": -0.64, "r²SCAN": -0.63, "PBEsol": -0.57}, "η_in_HSE06": 0.6}, {"nucleus": "¹¹B", "count": 1, "place_Å": "0.79 2.42 0.05", "from_the_nearest_atom_with_the_most_spin_Å": 2.87, "neighbours": "3 N at 1.43 to 1.47 Å", "spin_on_each_atom": {"HSE06": 0.005, "DD-PBE0": 0.005, "r²SCAN": 0.006, "PBEsol": 0.007}, "spin_in_its_sphere_in_HSE06": {"s": 0.001, "p": 0.002}, "isotropic_a_MHz": {"HSE06": 7.42, "DD-PBE0": 7.42, "r²SCAN": 7.87, "PBEsol": 7.65}, "core's_part_of_a_in_HSE06_MHz": -0.2, "axial_b_MHz": {"HSE06": 0.77, "DD-PBE0": 0.78, "r²SCAN": 0.78, "PBEsol": 0.68}, "principal_values_in_HSE06_MHz": [8.96, 6.86, 6.43], "axis_of_b_in_HSE06": "0.47 0.87 0.16", "quadrupole_coupling_eQVzz/h_MHz": {"HSE06": 3.64, "DD-PBE0": 3.66, "r²SCAN": 3.66, "PBEsol": 3.35}, "η_in_HSE06": 0.15}, {"nucleus": "¹¹B", "count": 1, "place_Å": "-2.97 0.25 0.30", "from_the_nearest_atom_with_the_most_spin_Å": 2.58, "neighbours": "3 N at 1.42 to 1.46 Å", "spin_on_each_atom": {"HSE06": 0.009, "DD-PBE0": 0.008, "r²SCAN": 0.008, "PBEsol": 0.012}, "spin_in_its_sphere_in_HSE06": {"s": 0.001, "p": 0.002}, "isotropic_a_MHz": {"HSE06": 7.19, "DD-PBE0": 7.19, "r²SCAN": 7.26, "PBEsol": 7.37}, "core's_part_of_a_in_HSE06_MHz": -0.16, "axial_b_MHz": {"HSE06": 0.71, "DD-PBE0": 0.71, "r²SCAN": 0.72, "PBEsol": 0.63}, "principal_values_in_HSE06_MHz": [8.61, 7.01, 5.97], "axis_of_b_in_HSE06": "0.90 -0.43 0.07", "quadrupole_coupling_eQVzz/h_MHz": {"HSE06": 3.71, "DD-PBE0": 3.73, "r²SCAN": 3.73, "PBEsol": 3.41}, "η_in_HSE06": 0.11}, {"nucleus": "¹¹B", "count": 1, "place_Å": "0.94 -0.29 -3.34", "from_the_nearest_atom_with_the_most_spin_Å": 2.98, "neighbours": "3 N at 1.43 to 1.46 Å", "spin_on_each_atom": {"HSE06": 0.048, "DD-PBE0": 0.048, "r²SCAN": 0.048, "PBEsol": 0.052}, "spin_in_its_sphere_in_HSE06": {"s": 0.001, "p": 0.009}, "isotropic_a_MHz": {"HSE06": 0.91, "DD-PBE0": 0.91, "r²SCAN": 2.07, "PBEsol": 1.33}, "core's_part_of_a_in_HSE06_MHz": -1.65, "axial_b_MHz": {"HSE06": 2.09, "DD-PBE0": 2.05, "r²SCAN": 2.12, "PBEsol": 2.51}, "principal_values_in_HSE06_MHz": [5.08, -1.31, -1.04], "axis_of_b_in_HSE06": "-0.17 0.06 0.98", "quadrupole_coupling_eQVzz/h_MHz": {"HSE06": 3.62, "DD-PBE0": 3.64, "r²SCAN": 3.64, "PBEsol": 3.31}, "η_in_HSE06": 0.19}], "agreement_between_methods": {"about": "Each is against HSE06. The overlap is 1 − Σ|s − s′|/Σ(|s| + |s′|) over all atoms, and is 1 where their spins are the same. The counts and the mean are over the shells above that have a principal value of 5 MHz or more in HSE06, and the mean is of the changes' sizes, in the principal value whose axis lies nearest to that of HSE06's largest. DD-PBE0 has nearly HSE06's share of exact exchange in this host, so their agreement is little test.", "DD-PBE0": {"overlap_of_the_atoms'_spins": 1.0, "shells_with_the_same_sign_of_a": "8 of 8", "same_strongest_shell": true, "mean_change_in_the_largest_principal_value_percent": 1}, "r²SCAN": {"overlap_of_the_atoms'_spins": 0.99, "shells_with_the_same_sign_of_a": "8 of 8", "same_strongest_shell": true, "mean_change_in_the_largest_principal_value_percent": 10}, "PBEsol": {"overlap_of_the_atoms'_spins": 0.94, "shells_with_the_same_sign_of_a": "8 of 8", "same_strongest_shell": true, "mean_change_in_the_largest_principal_value_percent": 9}}, "host_crystal": {"space_group": "P6_3/mmc", "primitive_cell_Å": ["2.5040 0.0000 0.0000", "-1.2520 2.1685 0.0000", "0.0000 0.0000 6.6610"], "supercell_matrix": [[-2, 3, -1], [-2, 3, 1], [5, 3, -1]], "nearest_image_Å": 12.8}, "run_times": ["a rough start in PBEsol or PBEsol+U, an HSE06 relaxation, and the couplings in HSE06 and then in the three other methods, in VASP (168 atoms): 2,443 s on 16 vCPUs (Intel Xeon)."]}